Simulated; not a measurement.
{"formula": "Sc2Co2In", "space_group": "Cmmm", "property": "electric field gradients and quadrupole couplings", "method": {"name": "r²SCAN", "program": "dft", "known_error": "In our tests on 74 crystals, none a known magnet or with a U, 83 quadrupole couplings lay typically 10% from the measured ones, but small ones can be far off, and in four salts with nearly degenerate d orbitals Fe's Mössbauer splittings were mostly 1.6 to 3 times too large."}, "notes": ["The gradients are for atoms at rest. Vzz is the tensor's principal value of largest size. A coupling is the size of eQVzz/h, for the isotope's tabulated quadrupole moment Q (Stone, IAEA, INDC(NDS)-0833, 2021).", "Spin–orbit coupling is left out, which can move the gradients at and beside In. In our tests it moved some heavy elements' by next to nothing, and Bi's in Bi₂Se₃ by over half.", "The gradients are those of the magnetic state, whose order, uneven filling of the orbitals or slight distortion can give a site a gradient or an asymmetry that the structure's symmetry forbids. Where it makes a site's atoms differ, the largest is given. An NQR line leaves out the hyperfine field of that order, which would split it.", "The remaining notes are on the crystal's structure and ground state.", "r²SCAN puts the magnetic metals Cr, Fe and Co too low in energy beside many of their compounds, so one that has been made can seem unstable, most of all where that element is among its competing phases.", "r²SCAN can give a metal moments that are too large, or that the real one lacks, and can choose the wrong order."], "caution": "Some of these results are doubtful; see the notes after them.", "structure": {"cell": {"a": 3.659, "b": 14.052, "c": 3.428}, "sites": [["Sc", "4i", 0, 0.1373, 0], ["Co", "4j", 0, 0.3007, 0.5], ["In", "2c", 0.5, 0, 0.5]], "relaxed_in": "r²SCAN", "starting_structure": "a calculated one from the Alexandria database"}, "values": {"sites": {"Sc": {"Vzz_1e21_V_per_m2": -1.4, "asymmetry": 0.95, "isotope": "45Sc", "quadrupole_coupling_size_MHz": 7.46, "highest_NQR_line_MHz": 1.44}, "Co": {"Vzz_1e21_V_per_m2": -3.27, "asymmetry": 0.69, "isotope": "59Co", "quadrupole_coupling_size_MHz": 33.2, "highest_NQR_line_MHz": 6.76}, "In": {"Vzz_1e21_V_per_m2": -17.5, "asymmetry": 0.13, "Vzz_axis": "along b (towards a neighbouring Co)", "isotope": "115In", "quadrupole_coupling_size_MHz": 326, "highest_NQR_line_MHz": 54.3}}}, "ground_state": {"method": "r²SCAN", "program": "dft", "energy_above_hull_meV_per_atom": 52, "magnetic_order": "ferromagnetic"}, "notes_on_the_results": {"notes": ["By Löwdin's projections, In's p orbital along the axis of Vzz holds 1.05 electrons, and the two across it 0.81 each on average. These counts move charge from anions to cations, so they compare only between sites with like neighbours, and to about 0.03 electron. In our tests such counts followed large changes of a gradient, but not always those of about 10%.", "At Sc and Co, a coarser mesh of k-points may change the gradient by up to a quarter, or by 0.04 × 10²¹ V/m² where it is small.", "Where the asymmetry is near 1, Vzz's sign and axis say little."]}, "run_times": {"this_property": ["r²SCAN single point with electric field gradients, 2 runs (5 atoms, spin-polarised): 41 s (2,160 k-points) and 75 s (4,352 k-points) on 16 vCPUs (AMD EPYC).", "r²SCAN single point (5 atoms, 1,024 k-points, spin-polarised): 1.8 min on 4 vCPUs (AMD EPYC).", "Together these used 38 vCPU-minutes."]}}